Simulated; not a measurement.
{"formula": "Sr2La2O5", "space_group": "Cmce", "property": "elastic stiffness", "method": {"name": "r²SCAN, from the stresses under strains of about 1% with the atoms relaxed, at 0 K", "program": "dft", "known_error": "In our tests of r²SCAN on semiconductors and insulators without moments, the bulk modulus was typically 6% from the measured one (167 crystals), and the shear modulus 4%, mostly too high (57)."}, "notes": ["The constants are the independent ones, in Voigt's notation, with x along a and y in the plane of a and b.", "The first three moduli are a polycrystal's, as Hill's means of Reuss's and Voigt's bounds, and they give the sound speeds and the Debye temperature. The hydrostatic bulk modulus is a single crystal's, in the limit of zero pressure. The minimum conductivity is Cahill's estimate of what vibrations alone would carry in the same solid fully disordered, at high temperature, and isn't the crystal's.", "An elastically stable crystal can still have unstable vibrations.", "The remaining notes are on the crystal's structure and ground state.", "The gap in r²SCAN is typically 20 to 30% too narrow, by our tests."], "values": {"bulk_modulus_GPa": 109, "shear_modulus_GPa": 47.1, "young_modulus_GPa": 124, "poisson_ratio": 0.31, "elastically_stable": true, "elastic_constants_GPa": {"C11": 227, "C12": 59.6, "C13": 63.4, "C22": 181, "C23": 75.8, "C33": 182, "C44": 61.9, "C55": 52.1, "C66": 18.8}, "density_g_per_cm3": 6.17, "hydrostatic_bulk_modulus_GPa": 109, "bulk_modulus_bounds_GPa": [109, 110], "shear_modulus_bounds_GPa": [41.6, 52.6], "universal_anisotropy_index": 1.3, "bulk_over_shear_modulus": 2.32, "young_moduli_along_x_y_z_GPa": [197, 145, 143], "linear_compressibilities_along_x_y_z_per_TPa": [2.65, 3.3, 3.2], "longitudinal_sound_speed_km_per_s": 5.29, "transverse_sound_speed_km_per_s": 2.76, "mean_sound_speed_km_per_s": 3.09, "debye_temperature_K": 366, "minimum_lattice_thermal_conductivity_W_per_m_K": 0.95}, "structure": {"cell": {"a": 12.277, "b": 6.821, "c": 6.858}, "sites": [["Sr", "8d", 0.2063, 0, 0], ["La", "8f", 0, 0.1673, 0.667], ["O", "4a", 0, 0, 0], ["O", "16g", 0.13, 0.1585, 0.3481]], "relaxed_in": "r²SCAN", "starting_structure": "a calculated one from the Alexandria database"}, "ground_state": {"method": "r²SCAN", "program": "dft", "energy_above_hull_meV_per_atom": 60, "magnetic_order": "none"}, "run_times": {"this_property": ["r²SCAN relaxation in a fixed cell for the elastic constants, 6 runs (18 atoms, 72 k-points): from 8 s to 24 s (both of those: 5 steps) on 16 vCPUs, summing to 76 s.", "r²SCAN relaxation in a fixed cell for the elastic constants (18 atoms, 72 k-points, 1 step): 11 s on 4 vCPUs (Intel Xeon 6975P-C).", "Together these used 21 vCPU-minutes."]}}